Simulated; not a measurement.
{"formula": "BaAuSF", "space_group": "Cmme", "property": "doping limits", "method": {"name": "r²SCAN supercells of the charged native defects, at one k-point, corrected for their size, and set against HSE06's band edges", "program": "VASP 6.6.1, with our DFT code for the band edges and the permittivity, and pydefect 0.10.1 for the correction", "known_error": "Where two crystals' limits differed by 0.75 eV or more, the one with the lower value had reached the higher measured carrier density in 26 of 26 p-type pairs, mostly against three oxides, and 36 of 47 n-type ones, and in wide gaps the limits can be too hopeful by 0.7 eV or more."}, "notes": ["The limits are from vacancies of Ba, Au, S and F; interstitial Ba, Au, S and F; the antisites F on S, F on Ba, F on Au, S on Ba, S on Au, Ba on F, Ba on S, Ba on Au, Au on F, Au on S, Au on Ba and S on F. Net charges are in brackets, with any spin. With its electrons paired, each is taken at its usual charges, or, if it has none, at growing charges of both signs, up to one that is too great for it, and beyond 4 only as far as its ions' full charges lead. Unpaired electrons are tried where one of those states has a level for them. A listed state needn't be the defect's stable one anywhere in the gap, and at a high charge may include carriers that the host traps beside it. The supercell has 48 atoms, and its images lie 9.9 Å apart. There, at one mean-value k-point, away from Γ, VASP relaxed 114 defect structures with PBEsol, and then, with r²SCAN, each defect's best at each charge that it held. A relaxation stops, often at its first step in the second functional, once it is predicted to gain under 4 meV more in the first or 8 meV in the second, and that gain is counted. One that runs out of steps may have up to 50 meV left. The size correction (after Kumagai and Oba) uses a static permittivity of 10.0 to 11.9 by axis.", "A limit is the Fermi level at which the first of these native defects costs nothing, and says nothing of whether a dopant dissolves or is shallow. The growth may be as rich in F as the element is at 0 K, and isn't limited by the hot gas.", "The remaining notes are on the crystal's structure and ground state.", "In our tests on compounds of Rh, Ir, Pd, Pt or Au with oxygen or a halogen, the gap in r²SCAN was typically 30 to 50% narrower than HSE06's, which may itself be too wide.", "With spin–orbit coupling a gap in r²SCAN is usually too narrow, so it needn't be nearer the real one than the gap without."], "values": {"host_band_gap_eV": 2.36, "p_type_limit_above_valence_band_eV": -1.02, "n_type_limit_below_conduction_band_eV": 1.1, "growth_for_these_limits": "the best for each doping"}, "structure": {"cell": {"a": 6.247, "b": 6.217, "c": 9.185}, "sites": [["Ba", "4g", 0, 0.25, 0.3389], ["Au", "4e", 0.25, 0.25, 0], ["S", "4g", 0, 0.25, 0.8078], ["F", "4b", 0.25, 0, 0.5]], "relaxed_in": "r²SCAN", "starting_structure": "a guess, made by putting other elements into another crystal's structure, and relaxing or resizing it with learned potentials"}, "ground_state": {"method": "r²SCAN", "program": "our DFT code", "energy_above_hull_meV_per_atom": 0, "magnetic_order": "none"}, "notes_on_the_results": {"notes": ["Aligned by the mean electrostatic potential, HSE06's valence-band top lies 0.37 eV below r²SCAN's, and its conduction-band bottom 0.08 eV above r²SCAN's, whose gap is 1.91 eV with the supercell's settings. These values leave out spin–orbit coupling, which narrows the ground state's gap by 0.19 eV. The chemical potentials are bounded by the crystal's competing phases, calculated in our DFT code with r²SCAN at 0 K. Any lower form of its own formula is ignored.", "p-type limit: −1.02 eV, counted from the valence-band top into the gap, and so inside the band. Only with the Fermi level there would interstitial Au (2+, spin 1/2) cost nothing. This is in the growth that favours p-type doping most, with chemical potentials, counted from the elements at 0 K, of −5.05 eV for Ba, −0.29 eV for Au, −0.03 eV for S and −3.75 eV for F, in equilibrium with solid BaF₂ from the Materials Project, solid BaS₃ from the Materials Project and solid BaSF.", "In that growth, with the Fermi level at the valence-band top, the formation energies, in the order in which the donors would pin it, are 2.05 eV for interstitial Au (2+, spin 1/2), 1.17 eV for the F vacancy (+), 2.78 eV for Au on F (2+), 2.99 eV for the S vacancy (2+), 1.64 eV for interstitial Au (+), 1.73 eV for S on Au (+), 7.75 eV for Ba on S (4+), 6.30 eV for Ba on F (3+), 4.44 eV for interstitial Ba (2+), 2.28 eV for F on S (+), 6.86 eV for Ba on S (3+, spin 1/2), 2.36 eV for Ba on Au (+), 5.02 eV for S on Ba (2+), 2.53 eV for the S vacancy (+, spin 1/2), 2.72 eV for Au on S (+), 2.73 eV for interstitial F (+), 6.33 eV for Ba on S (2+), 3.36 eV for Au on Ba (+), 7.94 eV for Ba on F (2+, spin 1/2), 4.17 eV for Au on F (+, spin 1/2), 5.44 eV for interstitial Ba (+, spin 1/2) and 7.69 eV for Ba on S (+, spin 1/2). Where a defect costs more at a greater charge, by these energies it never takes that charge with the Fermi level in the gap. For Ba on F (+) there is only a rough estimate from PBEsol, by which it would pin the Fermi level later. Interstitial Au (2+, spin 1/2) has 2 S at 2.36 Å and 2 Au at 2.70 Å, and 2 Au atoms have moved 0.7 Å away from it.", "n-type limit: 1.10 eV, counted from the conduction-band bottom into the gap. With the Fermi level there, the Au vacancy (−) costs nothing. This is in the growth that favours n-type doping most, with chemical potentials, counted from the elements at 0 K, of −4.03 eV for Ba, 0.00 eV for Au, −0.83 eV for S and −4.26 eV for F, in equilibrium with elemental Au, solid BaF₂ from the Materials Project and solid BaS from the Materials Project.", "In that growth, with the Fermi level at the conduction-band bottom, the formation energies, in the order in which the acceptors would pin it, are −1.10 eV for the Au vacancy (−), −1.24 eV for the Ba vacancy (2−), −0.24 eV for S on Au (3−), −0.17 eV for F on Ba (3−), −0.08 eV for F on Au (2−), 0.07 eV for S on Au (2−, spin 1/2), 0.45 eV for S on Ba (4−), 0.26 eV for S on Ba (2−), 0.83 eV for S on Ba (3−, spin 1/2), 0.60 eV for the S vacancy (2−), 0.43 eV for S on Au (−), 1.34 eV for Au on S (3−), 0.47 eV for S on F (−), 1.37 eV for Au on S (2−, spin 1/2), 0.74 eV for interstitial F (−), 2.01 eV for interstitial S (2−), 1.07 eV for Au on Ba (−), 2.27 eV for F on Ba (2−, spin 1/2), 1.29 eV for the S vacancy (−, spin 1/2), 1.43 eV for Au on S (−), 2.95 eV for Au on F (2−), 1.73 eV for F on Au (−, spin 1/2), 1.96 eV for the F vacancy (−), 2.12 eV for interstitial S (−, spin 1/2), 6.27 eV for Ba on S (2−), 5.07 eV for F on Ba (−) and 6.62 eV for Ba on S (−, spin 1/2). Where a defect costs more at a greater charge, by these energies it never takes that charge with the Fermi level in the gap. For F on Au (4−), Ba on F (−), Ba on F (3−), Ba on S (4−) and Au on F (4−) there is only a rough estimate from PBEsol, by which each would pin the Fermi level later. Around the Au vacancy (−), its 2 nearest S (at first 2.36 Å away) move about 0.2 Å outwards.", "Interstitial Au (3+), F on Ba (+), F on Au (2+), F on Au (+), S on Ba (4+), S on Ba (+), S on Au (3+), S on Au (2+), Au on F (4+), Au on F (3+), Au on S (3+), Au on S (2+) and the Ba vacancy (−) are left out, since each doesn't hold that charge here, and takes electrons from the valence band or from distant atoms. Au on F (−) is left out, since it doesn't hold that charge here, and gives electrons to the conduction band or to distant atoms. Whether a defect holds a charge was tested only in PBEsol or r²SCAN, so a state that is left out might be held with the Fermi level between r²SCAN's band edge and HSE06's. The p-type limit lies beyond r²SCAN's own band edge, so such a state could pin the Fermi level sooner. A hole or an electron in a wide orbital that is made of a band's own states is taken to move with that band's edge from r²SCAN to HSE06. The formation energies above include that change, which is 0.75 eV for interstitial F (+), 1.49 eV for S on Ba (2+), 0.75 eV for S on Au (+), 0.08 eV for Ba on F (2+, spin 1/2), 0.75 eV for Au on Ba (+) and 0.75 eV for F on Ba (−). Far inside a band, a charge state that wasn't calculated can form first. So may one that the defect doesn't hold at the band's edge. Such a limit can therefore be too hopeful, by up to about 1 eV."]}, "run_times": {"this_property": ["Our DFT code, HSE06 single point with band energies (8 atoms, 75 k-points, bands at 2 k-points): 29 s on 16 vCPUs (AMD EPYC).", "Our DFT code, r²SCAN single point with band energies (8 atoms, 128 k-points, bands at 4 k-points): 15 s on 4 vCPUs (Intel Xeon).", "Our DFT code, r²SCAN DFPT Γ-point phonons, permittivity and Born charges with their ground state (8 atoms, 72 k-points, further k-points of its own for the field's response): 55 s on 16 vCPUs (AMD EPYC).", "pydefect, finite-size charge corrections, 163 runs: 2 to 3 s each on 4 vCPUs, summing to 5.5 min.", "Its runs, timed or not, include those on the perfect crystal, and any on an element, but not those behind its hull of competing phases."]}}